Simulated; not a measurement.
{"formula": "FeGaSbO6", "space_group": "C2/c", "property": "effective masses", "method": {"name": "r²SCAN+U without spin–orbit coupling or phonons, as the bare bands' conductivity masses, averaged over each edge's carriers at 300 K", "program": "The DFT code and BoltzTraP2 26.3.1", "known_error": "We have no test on magnets, whose masses depend strongly on the functional and the U."}, "notes": ["A carrier's mass is the harmonic mean over directions.", "The distance to the next band is the least at one k-point, among the states within 0.1 eV of the edge.", "The masses are averaged over magnetic domains.", "A density-of-states mass is that of one band with both spins which would hold as many carriers.", "The moments are held in their order, which a real crystal may have lost at 300 K. Another order, even of nearly the same energy, can halve or double a heavy mass.", "These masses can depend strongly on the U, and with the same U two codes differed by a quarter in one of our tests. Real carriers in such a crystal may hop as small polarons, which are left out.", "Coordinates of k are in the reciprocal axes of the conventional cell.", "The remaining notes are on the crystal's structure and ground state.", "In our tests on oxides, the gap in r²SCAN with a U missed measured ones by 0.5 eV on average, and was about as often too wide as too narrow.", "r²SCAN+U can choose the wrong magnetic order, or give one to a crystal that really has none."], "caution": "Some of these results are doubtful; see the notes after them.", "structure": {"cell": {"a": 5.164, "b": 8.762, "c": 8.552, "beta": 94.08}, "sites": [["Fe", "4a", 0, 0, 0], ["Ga", "4e", 0, 0.3281, 0.25], ["Sb", "4e", 0, 0.672, 0.25], ["O", "8f", 0.1356, 0.4998, 0.1171], ["O", "8f", 0.1625, 0.1663, 0.1312], ["O", "8f", 0.1655, 0.1657, 0.6324]], "relaxed_in": "r²SCAN+U (U = 2.5 eV on Fe)", "starting_structure": "a calculated one from the Alexandria database"}, "values": {"electron_mass_mₑ": 1.4, "electron_masses_by_direction_mₑ": {"along [101]": 0.54, "along b": 4.0, "at 26° from [10−1]": 9.2}, "electron_density_of_states_mass_mₑ": 1.7, "effective_density_of_conduction_states_at_300_K_per_cm3": 5.5e+19, "conduction_bottom_at": "zone-boundary point k = (0, 0, 0.5)", "distance_to_the_next_conduction_band_of_its_spin_eV": 0.04, "distance_to_the_conduction_bottom_of_the_other_spin_eV": 1.96, "hole_mass_mₑ": 2.3, "hole_masses_by_direction_mₑ": {"at 19° from the normal to the ab plane": 1.6, "along b": 2.1, "at 19° from a": 5.2}, "hole_density_of_states_mass_mₑ": 2.5, "effective_density_of_valence_states_at_300_K_per_cm3": 1e+20, "valence_top_at": "zone-boundary point k = (0.5, 0.5, −0.5)", "distance_to_the_next_valence_band_of_its_spin_eV": 0.02, "distance_to_the_valence_top_of_the_other_spin_eV": 0.06}, "ground_state": {"method": "r²SCAN+U", "program": "dft", "energy_above_hull_meV_per_atom": 178, "magnetic_order": "ferrimagnetic"}, "notes_on_the_results": {"notes": ["The gap of these bands, 0.54 eV, is well under HSE06's, 1.62, but HSE06 can overstate the gaps of such compounds, so either may be the nearer.", "The real crystal may be a metal, without these band edges.", "The remaining notes are on the crystal's structure and ground state.", "The crystal's relaxation began in space group P-31c with 18 atoms in the primitive cell, and didn't keep that symmetry."]}, "run_times": {"this_property": ["r²SCAN+U single point with band energies, 6 runs (18 atoms, 196 k-points, spin-polarised): from 22 s (bands at 1 k-point) to 74 s (bands at 290 k-points) on 16 vCPUs, summing to 4.4 min.", "BoltzTraP2, band interpolation and Boltzmann transport (18 atoms, 10 bands, 677 irreducible k-points): 28 s on 4 vCPUs (AMD EPYC).", "Together these used 73 vCPU-minutes."]}}